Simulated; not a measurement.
{"formula": "NaAg2SeCl8", "space_group": "P2/m", "property": "relaxed structure and formation energy", "method": {"name": "r²SCAN+rVV10", "program": "dft", "known_error": "On compounds with a large volume per atom in our tests, it missed measured formation enthalpies by 0.06 eV per atom and volumes by 1.7% on average. Its competing phases and elements may have used any of our builds. Put on one zero, their energies agreed within 0.13 meV per atom in nine of ten, but about one magnetic run in fifty ended in another state."}, "notes": ["A learned potential took the relaxation's first steps, and DFT finished it. No distortion of lower symmetry was looked for, except any that an order of spins or orbitals brings, so the crystal may be unstable against one.", "The hull is built from a list of measured and predicted phases of these elements, in the same method. Most of those were relaxed by a learned potential and then loosely by DFT, which in a few left the potential's cell as it was.", "In our tests the cohesive energies of 22 transition metals missed by 0.4 eV per atom on average, and a compound carries its elements' errors in proportion.", "A label such as Cl1 counts that element's sites, in the structure's order.", "The formation energy is relative to bcc Na, fcc Ag, trigonal Se and Cl₂ molecules.", "Our list of phases has no other structure of this formula, so none was compared.", "Its gap is called direct or indirect in the zone of the magnetic cell, which is twice as large as the crystal's primitive cell and folds its bands.", "r²SCAN+rVV10 can choose the wrong magnetic order, or give one to a crystal that really has none."], "caution": "Some of these results are doubtful; see the notes after them.", "structure": {"cell": {"a": 5.971, "b": 7.687, "c": 6.324, "beta": 94.41}, "sites": [["Na", "1a", 0, 0, 0], ["Ag", "2l", 0.5, 0.2444, 0.5], ["Se", "1b", 0, 0.5, 0], ["Cl", "2m", 0.2517, 0, 0.3656], ["Cl", "2n", 0.2633, 0.5, 0.3358], ["Cl", "4o", 0.2258, 0.2802, 0.8509]], "relaxed_in": "r²SCAN+rVV10", "before_relaxation": {"source": "a calculated one from the Alexandria database", "space_group": "P2/m", "cell": {"a": 6.303, "b": 7.791, "c": 6.621, "beta": 97.13}, "sites": [["Na", "1a", 0, 0, 0], ["Ag", "2l", 0.5, 0.2475, 0.5], ["Se", "1b", 0, 0.5, 0], ["Cl", "2m", 0.2652, 0, 0.3638], ["Cl", "2n", 0.2795, 0.5, 0.3335], ["Cl", "4o", 0.2055, 0.2838, 0.8543]]}}, "values": {"formation_energy_eV_per_atom": -0.778, "energy_above_hull_meV_per_atom": 64, "cohesive_energy_eV_per_atom": 2.5, "band_gap_eV": 0.22, "gap_is_direct": false, "least_direct_gap_eV": 0.26, "density_g_per_cm3": 3.45, "volume_Å3_per_atom": 24.12, "magnetic_order": "antiferromagnetic", "kind_of_order_is_decided_in_this_method": true, "net_moment_μB_per_formula_unit": 0.0, "dimensions_of_bonding": 3, "is_polar": false, "nearest_neighbours_Å": {"Se–Cl": 2.4, "Ag–Cl": 2.5, "Na–Cl": 2.66}, "neighbours": {"Na": "6 Cl (2 at 2.66 and 4 at 2.75 Å) [NaCl₆ octahedron, angles 77 to 103°]", "Ag": "6 Cl (2 at 2.50, 2 at 2.59 and 2 at 2.87 Å) [AgCl₆ octahedron, uneven bonds, angles 81 to 100°]", "Se": "6 Cl (4 at 2.40 and 2 at 2.54 Å) [SeCl₆ octahedron]", "Cl1": "2 Ag at 2.50 Å and 1 Na at 2.66 Å", "Cl2": "1 Se at 2.54 Å and 2 Ag at 2.59 Å", "Cl3": "1 Se at 2.40 Å, 1 Na at 2.75 Å and 1 Ag at 2.87 Å"}, "shortest_distances_of_other_pairs_Å": {"Ag–Ag": 3.76}, "lowest_mixture_of_other_formulas": [{"formula": "SeCl4", "space_group": "C2/c", "share_of_atoms": 0.417, "formation_energy_eV_per_atom": -0.523, "structure_is_from": "the Materials Project"}, {"formula": "Ag3Cl5", "space_group": "C2/m", "share_of_atoms": 0.222, "formation_energy_eV_per_atom": -0.621, "structure_is_by_analogy": true}, {"formula": "Ag3Cl4", "space_group": "P-1", "share_of_atoms": 0.194, "formation_energy_eV_per_atom": -0.66, "structure_is_by_analogy": true}, {"formula": "NaCl", "space_group": "Fm-3m", "share_of_atoms": 0.167, "formation_energy_eV_per_atom": -2.147, "structure_is_from": "the Materials Project"}], "energy_above_that_mixture_meV_per_atom": 64}, "notes_on_the_results": {"notes": ["Through its 6 Cl, Na shares edges with 2 Se, and corners with 8 Ag. Through its 6 Cl, Ag shares edges with 2 Ag, and corners with 4 Na and 4 Se. Through its 6 Cl, Se shares edges with 2 Na, and corners with 8 Ag.", "The crystal's strongest bonds, judged by their lengths, formed layers before its relaxation, and now form a three-dimensional network. A bond that joins them, Ag–Cl, has shortened from 3.18 to 2.87 Å.", "In r²SCAN+rVV10, a gap as narrow as this crystal's is often half the real one, or less."]}, "run_times": {"relaxation_and_ground_state": ["The learned potential PET-MAD, first guess at the structure, which DFT may not use (12 atoms): 17 s on 4 vCPUs (Intel Xeon).", "r²SCAN+rVV10 single point, 2 runs (12 atoms): 16 s (72 k-points, light settings) and 25 s (36 k-points, spin-polarised) on 4 vCPUs (Intel Xeon).", "r²SCAN+rVV10 single point, 32 runs (spin-polarised): from 4 s (12 atoms, 72 k-points, light settings) to 88 s (24 atoms, 192 k-points) on 16 vCPUs, summing to 11 min.", "r²SCAN+rVV10 relaxation (12 atoms, 126 k-points, spin-polarised, 7 steps): 21 s on 16 vCPUs (Intel Xeon).", "r²SCAN+rVV10 single point with band energies, 3 runs (24 atoms, 192 k-points, spin-polarised): from 53 s (bands at 34 k-points) to 2.2 min (bands at 96 k-points) on 16 vCPUs (Intel Xeon), summing to 5.2 min.", "Together these used 4.4 vCPU-hours."]}}